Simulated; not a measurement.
{"formula": "InAs0.889Sb0.111", "space_group": "F-43m", "property": "random alloy", "of": {"alloy": "InAs1-xSbx", "x": 0.111}, "method": {"name": "r²SCAN+rVV10 on a special quasirandom cell of 90 atoms, at 0 K and without the entropy of mixing; the gap is HSE06's without spin–orbit coupling, self-consistent on one k-point, plus what a dense mesh adds in the end members, and with degenerate band edges averaged", "program": "The DFT code, and icet 4.0 for the arrangement", "known_error": "In our tests on 14 alloys of tetrahedral semiconductors, the gap (with spin–orbit coupling, where that was calculated) was on average 0.2 eV narrower than the measured one (mostly at low temperature); outside the nitrides the bowing was on average 0.1 eV off, and usually too small; and six alloys' interaction parameters lay on average 0.03 eV from those fitted to phase diagrams, usually above."}, "notes": ["The distances are means over each shared site's 4 nearest atoms.", "The formation energy is relative to fcc In, grey As and rhombohedral Sb.", "Our list of phases has no other structure of this formula, so none was compared."], "structure": {"cell": {"a": 6.131}, "sites": [["In", "4a", 0, 0, 0], [{"As": 0.889, "Sb": 0.111}, "4c", 0.25, 0.25, 0.25]], "relaxed_in": "r²SCAN+rVV10", "starting_structure": "one between the relaxed InAs and InSb, both begun in the structure of InAs, which is a measured one from the Crystallography Open Database"}, "values": {"band_gap_eV": 0.36, "band_gap_with_spin_orbit_eV": 0.23, "gap_type": "direct", "valence_top_at": "Γ", "conduction_bottom_at": "Γ", "bowing_at_this_x_eV": 0.67, "bowing_with_spin_orbit_eV": 0.74, "end_members_gaps_in_this_structure_eV": {"InAs": 0.43, "InSb": 0.37}, "mixing_energy_meV_per_atom": 7.0, "interaction_parameter_eV_per_shared_site": 0.142, "formation_energy_eV_per_atom": -0.336, "density_g_per_cm3": 5.62, "volume_Å3_per_atom": 28.8, "volume_above_vegards_law_percent": 0.0, "mean_nearest_neighbour_distances_Å": {"In–As": 2.64, "In–Sb": 2.78}}, "ground_state": {"method": "r²SCAN+rVV10", "program": "dft", "energy_above_hull_meV_per_atom": 7}, "notes_on_the_results": {"notes": ["The gap with spin–orbit coupling is HSE06's, less the 0.13 eV by which the coupling raises the valence top in r²SCAN+rVV10 in this cell.", "r²SCAN+rVV10's own gap comes to 0.07 eV, which is too near zero to be told.", "The structure is the supercell's average, in InAs's symmetry, and the atoms lie up to 0.20 Å from its sites. A learned potential took the relaxation's first steps, and DFT finished it."]}, "run_times": {"this_property": ["The learned potential PET-MAD, first guess at the structure, which DFT may not use, 2 runs (2 atoms): 10 to 11 s each on 4 vCPUs.", "r²SCAN+rVV10 single point, 10 runs (2 atoms): from 1 s (6×6×6 k-mesh, light settings) to 12 s (6×6×6 k-mesh, spin-polarised) on 4 vCPUs, summing to 44 s.", "r²SCAN+rVV10 relaxation, 2 runs (2 atoms, 4 steps): 8 s (11×11×11 k-mesh) and 22 s (12×12×12 k-mesh) on 4 vCPUs.", "r²SCAN+rVV10 relaxation (90 atoms, 2×2×2 k-mesh, 4 steps): 18 min on 16 vCPUs (Intel Xeon).", "r²SCAN+rVV10 single point with band energies, 8 runs (2 atoms): from 2 s (7×7×7 k-mesh, bands at 2 k-points) to 5 s (7×7×7 k-mesh, bands at 8 k-points) on 4 vCPUs, summing to 25 s.", "r²SCAN+rVV10 single point with band energies (90 atoms, 1 k-point, bands at 5 k-points): 7.4 min on 16 vCPUs (Intel Xeon).", "The learned potential PET-MAD, relaxations of the shaken end members, with the choice of their supercell (90 atoms): 35 s on 4 vCPUs (Intel Xeon).", "HSE06 single point with band energies, 4 runs (2 atoms, bands at 2 k-points): from 12 s (45 k-points) to 21 s (7×7×7 k-mesh) on 16 vCPUs, summing to 64 s.", "icet and the learned potential PET-MAD, search for a special quasirandom structure, and its relaxation to start DFT from (90 atoms): 38 s on 4 vCPUs (AMD EPYC).", "r²SCAN+rVV10+SOC single point with band energies, 2 runs (2 atoms, 45 k-points, bands at 2 k-points): 7 to 9 s each on 4 vCPUs (AMD EPYC).", "r²SCAN+rVV10+SOC single point with band energies (90 atoms, 1 k-point, bands at 1 k-point): 28 min on 32 vCPUs (AMD EPYC).", "HSE06 single point with unfolded bands (90 atoms, 1 k-point, bands at 2 k-points): 22 min on 32 vCPUs (AMD EPYC).", "Together these used 34 vCPU-hours.", "Its runs, timed or not, include those on its pure end members."]}}